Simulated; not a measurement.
{"formula": "Tl2CdZnF6", "space_group": "P4/mmm", "property": "refractive index and optical absorption", "method": {"name": "r²SCAN by independent particles, moved to HSE06's gap, without excitons, local fields, phonons or spin–orbit coupling", "program": "dft", "known_error": "In our tests on 54 crystals with direct gaps over 1.2 eV, it missed the refractive index measured below the gap by 3% on average, while Abbe numbers were about a quarter too high, and absorption near the edge was often only half the measured."}, "notes": ["If p, d or f levels of Tl form a band edge, spin–orbit coupling mixes them, which can shrink the spread between polarisations.", "The onsets rest on HSE06's gap, which is too narrow in such halides, and leave out excitons, which lower a real edge and so take back part of that error. In our tests on five, that gap lay from 1.5 eV under the measured edge of absorption to 0.3 above it.", "In our tests on five halides of Tl or Pb, HSE06's gap with the coupling was 0.4 to 1.0 eV narrower than the measured one.", "The remaining notes are on the crystal's structure and ground state.", "Without spin–orbit coupling, the gap in r²SCAN of a halide of Tl or Pb is typically about 10% too narrow.", "With spin–orbit coupling a gap in r²SCAN is usually too narrow, so it needn't be nearer the real one than the gap without."], "caution": "Some of these results are doubtful; see the notes after them.", "structure": {"cell": {"a": 4.3, "c": 8.456}, "sites": [["Tl", "2g", 0, 0, 0.2637], ["Cd", "1c", 0.5, 0.5, 0], ["Zn", "1d", 0.5, 0.5, 0.5], ["F", "2e", 0, 0.5, 0.5], ["F", "2f", 0, 0.5, 0], ["F", "2h", 0.5, 0.5, 0.2702]], "relaxed_in": "r²SCAN", "starting_structure": "a calculated one from the Alexandria database"}, "values": {"refractive_index_at_long_wavelengths": 1.78, "electronic_permittivity": 3.18, "refractive_index_at_589_nm": 1.82, "birefringence_at_long_wavelengths": 0.003, "birefringence_at_589_nm": 0.004, "abbe_number": 34, "onset_of_direct_absorption_at_1_per_μm_eV": 5.19, "onset_above_band_gap_eV": 0.1, "onset_of_direct_absorption_at_10_per_μm_eV": 5.5, "direct_absorption_at_589_nm_per_μm": 0, "efficiency_of_an_ideal_solar_cell_0.5_μm_thick_by_direct_absorption_percent": 0.0}, "ground_state": {"method": "r²SCAN", "program": "dft", "energy_above_hull_meV_per_atom": 12, "magnetic_order": "none"}, "notes_on_the_results": {"notes": ["Every transition is moved up by 0.76 eV, which makes the least direct gap 5.17 eV, as in HSE06. The band gap in HSE06 is 5.09 eV, and without phonons nothing is absorbed between the two.", "The transition across r²SCAN's least direct gap, at Γ, is allowed: its Kane energy 2|p|²/m is 3.38 eV, as a mean over polarisations (0.00 across c and 10 along c).", "Some polarisation reaches 1 per μm at 5.17 eV, and at 5.42 eV all of them do, a spread of 0.25 eV. By axis, it is first reached at 5.42 eV across c and 5.17 eV along c.", "Up to 12 eV, the mean ε₂, smoothed by 0.1 eV, has peaks of 3.9 at 6.7 eV, 4.1 at 7.9 eV and 5.2 at 9.0 eV.", "Spin–orbit coupling, which is left out, narrows the least direct gap by 0.15 eV, and may move the onsets by as much."]}, "run_times": {"this_property": ["HSE06 single point with band energies (10 atoms, 75 k-points, bands at 4 k-points): 20 s on 16 vCPUs (Intel Xeon).", "r²SCAN single point with independent-particle optics (10 atoms, 100 k-points, 50-point k-mesh for the optics, 83 bands, k·p interpolation between the k-points): 55 s on 4 vCPUs (Intel Xeon).", "r²SCAN single point with independent-particle optics (10 atoms, 100 k-points, 1 k-point for the optics, 19 empty bands): 17 s on 4 vCPUs (Intel Xeon).", "Together these used 10 vCPU-minutes."]}}